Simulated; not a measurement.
{"property": "the formation energy and dipole of a step, from a vicinal face", "crystal": "fcc Ir", "terrace": "(100)", "step": "the step along [010]", "vicinal_face": "(401)", "PBEsol_sizes_ang": {"terraces' width": 7.67, "step's period": 3.84, "step's height": 1.92}, "series": ["The step along [010] on Ir(100), by the terraces' width", "The step along [010] between (100) terraces, on the (401) faces of fcc crystals, by the crystal"], "method": "Plane-wave PAW DFT in VASP 6.6.1, in r²SCAN+rVV10, PBEsol, RPBE and LDA, with the dataset Ir (made for PBE), a cutoff of 400 eV and 0.3 eV of first-order Methfessel–Paxton smearing, from which the energies are extrapolated to none. In rVV10, b is 11.95. PBEsol relaxed the atoms, keeping their symmetry, until no force passed 0.006 eV/Å, with rough real-space projectors and 27 k-points in the whole zone. Each method's energy is a single point on that structure, stretched to the method's own bulk lattice, on 133 k-points in PBEsol and as dense a mesh in the others. Each slab's energy includes a small correction for the truncation of its Ewald sum. The runs have no spin. There is no spin–orbit, zero-point or thermal term. No reconstruction was tried, though some real faces and edges have one.", "definitions": "A vicinal face is a regular staircase of terraces and steps, each one layer high. The step's energy is the face's energy less that of its terraces, for each period or length of step, so it includes the steps' interaction at this spacing. The terraces' part is read from a straight line through the energies of relaxed flat slabs of 4 to 14 layers, whose single points have 1682 k-points, at as many Ir atoms for the area projected on the terrace. That fit, and the mean that gives the terrace's work function, weight the thicker slabs more. The dipole is the fall in the work function from the flat terrace's, times the face's area for each period of step and the vacuum's permittivity, and is positive with its positive end outward. Each slab was cut from the bulk crystal with a centre of inversion, so that its two faces are alike, and no atom is held. Lengths are in Å, and atoms are listed from the outermost in. Neighbours are those within 3.25 Å as cut. An atom's move and the mean change in its distances to them are from the slab as cut. Its d centre is the mean energy of its filled d states, relative to the Fermi level.", "known_errors": "This method missed our check against 13 measured step energies, some of which are free energies at high temperature. r²SCAN+rVV10's median error was 17% (PBEsol 11%, LDA 14%, RPBE 41%), within our mark of 20%, but only 61% of clearly different pairs came in the right order, where we asked for 80%. Its eight values on Cu, Ag, Pt and Pb were all within 20%, and two on TiN(100) within 31%. On Nb(110) it was five times the measured value, whose surface probably held oxygen. Its dipoles were 28% under the measured one on Cu(111), and 76% under on Pt(111). In PBEsol tests, steps' energies on Cu(111), Cu(100), Ru(0001), Mo(110) and Ir(111) stayed within ±1.5% in slabs 16 to 24 Å thick. Al's were up to 17% higher at 18 Å than at 24 Å with a denser k-mesh and wider smearing, and their dipoles were up to 3.5 times as large, or of the other sign. From 24 to 36 Å, four of Al's then stayed within ±3%, though their dipoles still moved by 10 to 28%. One on Ir(110) varied by ±9% from 18 to 30 Å, one on Pb(100) by ±10% from 18 to 24 Å, and one on Pb(111) by ±13% from 18 to 36 Å. On wide terraces of Cu and Ag, a k-mesh 1.7 times as dense each way moved them by 1 to 3%. Relaxing in each method moved those on Cu, Ru, Mo and TiN(100) by at most 0.5%. None of 13 steps found a lower structure when shaken in a cell twice as long.", "step_energy_meV_per_period": {"r²SCAN+rVV10": 505, "PBEsol": 532, "RPBE": 397, "LDA": 560}, "step_energy_meV_per_ang": {"r²SCAN+rVV10": 131.3, "PBEsol": 138.7, "RPBE": 102.0, "LDA": 146.2}, "agreement": "The methods agree on its sign, and their range is 33% of their mean.", "changes_in_PBEsol's_energy_per_period_in_numerical_checks": {"a slab about 13 Å thick in place of 18": "+16 meV (3%)", "a k-mesh about 1.25 times as coarse each way": "+0 meV (0%)", "the two flat slabs of the nearest thicknesses in place of the line through all": "+17 meV (3%)"}, "trial_with_spin": "In r²SCAN+rVV10, on the relaxation's k-mesh and begun with 1 μB on each transition-metal atom, the thinner slab kept no moment over 0.05 μB.", "vicinal_face's_surface_energy_J_per_m2": {"r²SCAN+rVV10": 3.688, "PBEsol": 3.49, "RPBE": 2.758, "LDA": 3.647}, "vicinal_face's_work_function_eV": {"r²SCAN+rVV10": 5.36, "PBEsol": 5.35, "RPBE": 5.08, "LDA": 5.58}, "step_dipole_debye_per_period": {"r²SCAN+rVV10": 0.292, "PBEsol": 0.27, "RPBE": 0.26, "LDA": 0.262}, "change_in_PBEsol's_dipole_on_the_thinner_slab": "-0.010 debye (4%)", "in_PBEsol": {"missing_neighbours_per_period_beyond_the_terraces'": 2.0, "estimate_from_the_terrace's_energy_and_square_roots_of_neighbour_counts_meV_per_period": 848, "fall_in_the_step's_energy_by_relaxation_meV_per_period": 157, "slab": {"face": "(401)", "atoms": {"Ir": 38}, "thickness_in_the_terrace's_layers": 9.5, "cell_ang": [[3.835, 0.0, 0.0], [1.918, 7.907, 0.0], [0.0, 0.0, 29.2]], "upper_face's_atoms_that_lack_neighbours": ["Ir at 2.88 2.75 23.03; 6 neighbours; moved by +0.00 -0.04 -0.18; bonds -3.4%; d centre -2.73 eV", "Ir at 0.96 0.96 22.62; 8 neighbours; moved by +0.00 +0.03 -0.12; bonds -1.9%; d centre -3.06 eV", "Ir at 4.79 7.01 22.18; 8 neighbours; moved by +0.00 +0.04 -0.09; bonds -1.3%; d centre -2.97 eV", "Ir at 2.88 5.10 21.78; 9 neighbours; moved by +0.00 -0.01 -0.03; bonds -0.9%; d centre -3.22 eV", "Ir at 0.96 3.29 21.39; 11 neighbours; moved by +0.00 +0.03 +0.04; bonds -0.8%; d centre -3.74 eV"]}}, "terrace's_surface_energy_J_per_m2": {"r²SCAN+rVV10": 3.528, "PBEsol": 3.308, "RPBE": 2.632, "LDA": 3.453}, "terrace's_work_function_eV": {"r²SCAN+rVV10": 5.72, "PBEsol": 5.68, "RPBE": 5.4, "LDA": 5.91}, "bulk_lattices_ang": {"r²SCAN+rVV10": {"a": 3.848}, "PBEsol": {"a": 3.835}, "RPBE": {"a": 3.888}, "LDA": {"a": 3.826}}, "run_times": ["r²SCAN+rVV10 fit of a bulk lattice, in VASP (1 atoms): 113 s on 16 vCPUs (AMD EPYC).", "PBEsol fit of a bulk lattice, in VASP (1 atoms): 34 s on 16 vCPUs (AMD EPYC).", "RPBE fit of a bulk lattice, in VASP (1 atoms): 33 s on 16 vCPUs (AMD EPYC).", "LDA fit of a bulk lattice, in VASP (1 atoms): 56 s on 16 vCPUs (AMD EPYC).", "PBEsol relaxation of a slab, in VASP (38 atoms): 694 s on 32 vCPUs (AMD EPYC).", "r²SCAN+rVV10 single point of a slab, in VASP (38 atoms): 1,756 s on 32 vCPUs (AMD EPYC).", "PBEsol relaxation of a slab, in VASP, 12 runs (4 to 27 atoms): 52 to 1,375 s each on 16 vCPUs (AMD EPYC, Intel Xeon).", "r²SCAN+rVV10 single point of a slab, in VASP, 14 runs (4 to 27 atoms): 196 to 3,228 s each on 16 vCPUs (AMD EPYC, Intel Xeon).", "PBEsol single point of a slab, in VASP, 2 runs (38 atoms): 654 to 1,879 s each on 32 vCPUs (AMD EPYC, Intel Xeon).", "PBEsol single point of a slab, in VASP, 20 runs (4 to 27 atoms): 46 to 1,279 s each on 16 vCPUs (AMD EPYC, Intel Xeon).", "RPBE single point of a slab, in VASP (38 atoms): 546 s on 32 vCPUs (Intel Xeon).", "RPBE single point of a slab, in VASP, 13 runs (4 to 14 atoms): 70 to 662 s each on 16 vCPUs (AMD EPYC, Intel Xeon).", "LDA single point of a slab, in VASP (38 atoms): 1,289 s on 32 vCPUs (AMD EPYC).", "LDA single point of a slab, in VASP, 17 runs (4 to 14 atoms): 51 to 908 s each on 16 vCPUs (AMD EPYC, Intel Xeon)."]}